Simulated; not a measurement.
{"material": "amorphous Ca₀.₇Al₀.₃O₁.₁₅ on 4H-SiC", "family": "amorphous insulators on GaN and silicon carbide", "design": {"channel": "4H-SiC", "host": "Ca", "guest": "Al", "share": 0.3, "nitrogen": 0}, "what": "one cell of amorphous Ca₀.₇Al₀.₃O₁.₁₅", "formula": "Al16Ca38O62", "method": "Quenched from the melt with the learned potential PET-MAD, which also gave the vibrations, and relaxed with its cell in r²SCAN (our DFT code). The gap with vibrations is from one snapshot, so its difference from the gap at rest is noisy. A gap is at Γ. It passes over one filled level for every 20 anions, and up to as many empty ones that are spread over fewer than ten atoms. Our DFT code is version 0.2.0, and VASP is version 6.6.1, in our patched build r10. PET-MAD gives forces in two ways, as the gradient of its energy and by a quicker direct prediction, which needn't agree with it. This cell was quenched with the gradient, and the glasses in the method's own check against measurements with the direct forces. The optical permittivity is from r²SCAN in VASP.", "check_against_measurements": {"summary": "Barriers for holes were compared with 18 photoemission values from three groups, mostly of simple oxides on GaN. A change of insulator within one group's values was 0.63 eV off, against 1.03 eV for predicting no change, but among the metal oxides alone it was hardly better than predicting no change. Barriers for electrons failed the same check (1.6 eV off, no better than no change), and oxynitrides, the interface's own dipole and the other properties are unchecked.", "properties": {"barrier for holes": {"bar": "missed, with an error in a change of 0.63 eV, where 0.5 was allowed and predicting no change gives 1.03", "least_change_taken_as_resolved": "0.65 eV"}}, "failed": {"barrier for electrons": "an error in a change of 1.63 eV, against a bar of 0.50 and 1.60 for predicting no change"}}, "known_limit": "Against 12 measured cases on GaN and SiC, ten of this method's conduction edges were within about 0.8 eV, as often high as low. MgO's was about 3 eV too low, and that of an oxide of Al and Ti 1.5 eV too high. So a change in the barrier for electrons between insulators was no better than predicting none.", "caveats": ["By our own rule, a cell is partly crystallised if its cations' strongest Bragg peak is over half a perfect crystal's. Glassy ones have 0.15 to 0.4 of it, and some lie between.", "The hybrid's gaps of these glasses can miss those of real films by about 2 eV either way. Silica's is 9.9 eV against a measured 8.9 (Afanas'ev and Stesmans, 2000), and MgO's barriers on GaN are 2.3 eV for holes and 0.1 for electrons, against a measured 1.2 and 2.8 (Supardan and colleagues, 2019)."], "quench_ps": 13.8, "partly_crystallised": false, "density_g_cm3": 2.859, "optical_permittivity_zz": 2.986, "gap_ev": {"r2scan": 3.844, "hse06": 4.82, "dielectric_dependent_pbe0": 6.314, "dielectric_dependent_pbe0_with_vibrations": 5.863}, "cations": {"Al": {"anions_around": 4.0, "median_bond_angstrom": 1.773}, "Ca": {"anions_around": 5.289, "median_bond_angstrom": 2.329}}, "largest_force_left_ev_angstrom": 0.045, "structure_from_learned_potential": {"lattice_angstrom": [[11.973, 0.0, 0.0], [0.0, 11.973, 0.0], [0.0, 0.0, 11.973]], "sites_fractional": [["O", 0.2075, 0.6672, 0.4624], ["O", 0.6266, 0.1037, 0.2519], ["Ca", 0.3285, 0.9668, 0.7135], ["O", 0.2932, 0.1115, 0.8485], ["Ca", 0.378, 0.0573, 0.0013], ["Ca", 0.0591, 0.7372, 0.3798], ["Al", 0.666, 0.6227, 0.6369], ["Ca", 0.8488, 0.5787, 0.3709], ["O", 0.6981, 0.2941, 0.6018], ["Ca", 0.7931, 0.8262, 0.5648], ["O", 0.0266, 0.2101, 0.894], ["Ca", 0.5332, 0.6462, 0.8878], ["Ca", 0.1886, 0.9196, 0.1964], ["O", 0.6097, 0.7367, 0.5567], ["Al", 0.9029, 0.1326, 0.9125], ["Ca", 0.5982, 0.7122, 0.3629], ["Al", 0.5347, 0.8824, 0.9009], ["O", 0.7344, 0.6499, 0.2514], ["O", 0.4484, 0.8649, 0.0259], ["Al", 0.4881, 0.1515, 0.2032], ["O", 0.8889, 0.6961, 0.9735], ["Al", 0.6736, 0.9576, 0.2612], ["Ca", 0.5471, 0.915, 0.5959], ["Ca", 0.4839, 0.3901, 0.3739], ["O", 0.8881, 0.3862, 0.4489], ["O", 0.915, 0.71, 0.4863], ["Ca", 0.9968, 0.6803, 0.1257], ["Ca", 0.5482, 0.3546, 0.9884], ["O", 0.5085, 0.1808, 0.0614], ["O", 0.9711, 0.1243, 0.2299], ["O", 0.5673, 0.8562, 0.2434], ["O", 0.7234, 0.5221, 0.5402], ["O", 0.2568, 0.3033, 0.7152], ["Al", 0.4406, 0.8789, 0.1735], ["O", 0.9353, 0.4702, 0.7825], ["O", 0.1671, 0.4557, 0.9181], ["O", 0.6329, 0.5644, 0.018], ["O", 0.0151, 0.8534, 0.2316], ["O", 0.4949, 0.5672, 0.3157], ["Ca", 0.8323, 0.8283, 0.8458], ["Ca", 0.7147, 0.7451, 0.0866], ["Ca", 0.6764, 0.1157, 0.4689], ["Ca", 0.7951, 0.542, 0.9061], ["Ca", 0.0828, 0.4389, 0.3661], ["O", 0.3114, 0.5358, 0.6265], ["O", 0.8565, 0.1544, 0.4394], ["O", 0.451, 0.8268, 0.7912], ["O", 0.7148, 0.3531, 0.8937], ["Ca", 0.413, 0.6974, 0.6284], ["O", 0.29, 0.4679, 0.1288], ["Ca", 0.1244, 0.0274, 0.8853], ["Al", 0.3586, 0.2176, 0.776], ["Ca", 0.0783, 0.3364, 0.7545], ["O", 0.0149, 0.585, 0.2843], ["O", 0.3349, 0.8103, 0.2503], ["O", 0.8987, 0.4224, 0.0367], ["O", 0.0816, 0.2298, 0.4228], ["O", 0.3553, 0.5988, 0.9276], ["Ca", 0.668, 0.0834, 0.035], ["Al", 0.1794, 0.5847, 0.5812], ["O", 0.7777, 0.6689, 0.7184], ["Ca", 0.9288, 0.9899, 0.3696], ["O", 0.0996, 0.4638, 0.5504], ["Ca", 0.9283, 0.5731, 0.6256], ["O", 0.1568, 0.2843, 0.2003], ["O", 0.672, 0.3541, 0.3663], ["O", 0.4416, 0.3022, 0.5297], ["O", 0.1873, 0.8805, 0.7873], ["Ca", 0.0473, 0.6042, 0.8661], ["O", 0.1784, 0.0612, 0.3283], ["O", 0.7516, 0.9416, 0.1378], ["O", 0.4532, 0.322, 0.8258], ["Ca", 0.0616, 0.3372, 0.0299], ["Al", 0.7407, 0.3833, 0.4907], ["O", 0.9145, 0.8832, 0.6906], ["O", 0.4486, 0.133, 0.6865], ["Al", 0.2463, 0.5451, 0.0118], ["O", 0.4081, 0.27, 0.2454], ["O", 0.214, 0.9554, 0.0269], ["O", 0.5511, 0.5675, 0.7119], ["Ca", 0.93, 0.979, 0.1123], ["Ca", 0.543, 0.384, 0.6689], ["Al", 0.9471, 0.2561, 0.4925], ["Ca", 0.3167, 0.6152, 0.3024], ["Al", 0.2872, 0.3552, 0.224], ["Al", 0.7898, 0.3279, 0.0198], ["Al", 0.419, 0.1588, 0.545], ["O", 0.9679, 0.2408, 0.6338], ["O", 0.6526, 0.8008, 0.9172], ["O", 0.4959, 0.0631, 0.4678], ["Ca", 0.6391, 0.5028, 0.194], ["Al", 0.1477, 0.0965, 0.4717], ["O", 0.8098, 0.1425, 0.8026], ["O", 0.9367, 0.9916, 0.9316], ["Ca", 0.6322, 0.1256, 0.7547], ["O", 0.1562, 0.6612, 0.0275], ["O", 0.5602, 0.0239, 0.8918], ["Ca", 0.3561, 0.9606, 0.3974], ["Ca", 0.8259, 0.3198, 0.7427], ["O", 0.0984, 0.6498, 0.6871], ["Al", 0.0973, 0.1753, 0.2767], ["Ca", 0.8906, 0.0606, 0.6497], ["O", 0.702, 0.0106, 0.6232], ["O", 0.7438, 0.938, 0.3877], ["Ca", 0.2745, 0.794, 0.9346], ["Ca", 0.3203, 0.4647, 0.7969], ["O", 0.0544, 0.9975, 0.5202], ["O", 0.8328, 0.1842, 0.0337], ["Ca", 0.0821, 0.8353, 0.6437], ["Ca", 0.7844, 0.2361, 0.2557], ["Ca", 0.2585, 0.3547, 0.5376], ["O", 0.2767, 0.1215, 0.5297], ["O", 0.6894, 0.3335, 0.1256], ["O", 0.3729, 0.8673, 0.5562], ["O", 0.4083, 0.0237, 0.2022], ["O", 0.2748, 0.424, 0.3539]]}, "structure_after_r2scan": {"lattice_angstrom": [[12.065, 0.142, 0.37], [0.142, 11.696, 0.044], [0.37, 0.044, 12.141]], "sites_fractional": [["O", 0.1839, 0.6797, 0.4584], ["O", 0.6202, 0.1178, 0.2084], ["Ca", 0.323, 0.9706, 0.7095], ["O", 0.2953, 0.1151, 0.8446], ["Ca", 0.3848, 0.0638, 0.9917], ["Ca", 0.0284, 0.7228, 0.3765], ["Al", 0.6434, 0.5979, 0.6199], ["Ca", 0.8211, 0.5625, 0.3744], ["O", 0.7027, 0.2831, 0.6394], ["Ca", 0.7882, 0.7944, 0.6249], ["O", 0.0262, 0.2164, 0.9017], ["Ca", 0.5213, 0.6585, 0.8701], ["Ca", 0.1899, 0.9136, 0.2014], ["O", 0.6053, 0.7285, 0.5525], ["Al", 0.9085, 0.1369, 0.9373], ["Ca", 0.6011, 0.7217, 0.3581], ["Al", 0.5435, 0.8897, 0.8893], ["O", 0.736, 0.6547, 0.2351], ["O", 0.4671, 0.8565, 0.0206], ["Al", 0.4833, 0.1643, 0.1823], ["O", 0.8736, 0.6993, 0.9697], ["Al", 0.6739, 0.9761, 0.2175], ["Ca", 0.5441, 0.9107, 0.6012], ["Ca", 0.5264, 0.3775, 0.3627], ["O", 0.8843, 0.385, 0.4847], ["O", 0.8835, 0.6914, 0.4927], ["Ca", 0.9536, 0.6209, 0.1192], ["Ca", 0.5331, 0.3789, 0.971], ["O", 0.4983, 0.2073, 0.0441], ["O", 0.9801, 0.1346, 0.2425], ["O", 0.5742, 0.8668, 0.2341], ["O", 0.6687, 0.4868, 0.5202], ["O", 0.2678, 0.3077, 0.7029], ["Al", 0.4481, 0.8843, 0.1646], ["O", 0.9356, 0.4681, 0.7908], ["O", 0.1694, 0.4491, 0.9121], ["O", 0.6138, 0.5758, 0.9995], ["O", 0.0174, 0.8659, 0.256], ["O", 0.5019, 0.5713, 0.3216], ["Ca", 0.8434, 0.8741, 0.8886], ["Ca", 0.696, 0.7553, 0.0658], ["Ca", 0.6938, 0.0958, 0.4612], ["Ca", 0.7797, 0.5604, 0.8834], ["Ca", 0.0804, 0.4326, 0.3666], ["O", 0.3062, 0.5416, 0.6063], ["O", 0.8714, 0.143, 0.4844], ["O", 0.4575, 0.841, 0.7836], ["O", 0.7212, 0.3613, 0.9241], ["Ca", 0.4072, 0.6968, 0.6229], ["O", 0.3009, 0.4609, 0.1098], ["Ca", 0.1325, 0.0319, 0.9011], ["Al", 0.3633, 0.2201, 0.7687], ["Ca", 0.0875, 0.3366, 0.7624], ["O", 0.9869, 0.5659, 0.2899], ["O", 0.3471, 0.8138, 0.2497], ["O", 0.9103, 0.4427, 0.0502], ["O", 0.0863, 0.2298, 0.4333], ["O", 0.3458, 0.604, 0.9147], ["Ca", 0.6686, 0.1191, 0.007], ["Al", 0.1722, 0.5872, 0.5732], ["O", 0.7553, 0.6142, 0.701], ["Ca", 0.9491, 0.9972, 0.3847], ["O", 0.1002, 0.4608, 0.5469], ["Ca", 0.9328, 0.5484, 0.6222], ["O", 0.1649, 0.2888, 0.2083], ["O", 0.6878, 0.2836, 0.4006], ["O", 0.4481, 0.2993, 0.5112], ["O", 0.1878, 0.8797, 0.7945], ["Ca", 0.0395, 0.6042, 0.868], ["O", 0.1816, 0.0567, 0.3355], ["O", 0.7403, 0.946, 0.0864], ["O", 0.4533, 0.3249, 0.8165], ["Ca", 0.0667, 0.3354, 0.0382], ["Al", 0.7407, 0.3507, 0.5117], ["O", 0.917, 0.8734, 0.7178], ["O", 0.4554, 0.1322, 0.6756], ["Al", 0.241, 0.5402, 0.0038], ["O", 0.4137, 0.2802, 0.2484], ["O", 0.2287, 0.9552, 0.0314], ["O", 0.5239, 0.5615, 0.7053], ["Ca", 0.9168, 0.9756, 0.145], ["Ca", 0.5341, 0.3761, 0.6505], ["Al", 0.9563, 0.2537, 0.5184], ["Ca", 0.3218, 0.6255, 0.3222], ["Al", 0.2934, 0.3647, 0.2219], ["Al", 0.7949, 0.3541, 0.0459], ["Al", 0.4295, 0.1541, 0.5348], ["O", 0.9755, 0.2378, 0.6571], ["O", 0.6618, 0.8021, 0.8842], ["O", 0.511, 0.0512, 0.4629], ["Ca", 0.6189, 0.5313, 0.1731], ["Al", 0.1574, 0.0947, 0.4789], ["O", 0.807, 0.1231, 0.8374], ["O", 0.9571, 0.9997, 0.9674], ["Ca", 0.6392, 0.1212, 0.7417], ["O", 0.1392, 0.65, 0.0285], ["O", 0.5586, 0.0352, 0.8872], ["Ca", 0.3658, 0.9602, 0.393], ["Ca", 0.8298, 0.3132, 0.7712], ["O", 0.0921, 0.6446, 0.6871], ["Al", 0.1056, 0.1774, 0.2855], ["Ca", 0.8969, 0.0542, 0.659], ["O", 0.71, 0.9884, 0.6199], ["O", 0.7768, 0.9963, 0.3105], ["Ca", 0.2659, 0.7913, 0.9394], ["Ca", 0.3215, 0.4737, 0.7802], ["O", 0.067, 0.9982, 0.5407], ["O", 0.838, 0.2037, 0.0543], ["Ca", 0.0879, 0.8344, 0.6544], ["Ca", 0.7873, 0.2154, 0.25], ["Ca", 0.2677, 0.3593, 0.5239], ["O", 0.2883, 0.1187, 0.5226], ["O", 0.7028, 0.3651, 0.1634], ["O", 0.3728, 0.8664, 0.5527], ["O", 0.4105, 0.0322, 0.1861], ["O", 0.2665, 0.4407, 0.3451]]}, "run_times": ["r²SCAN and HSE06 on the channel's crystal in our DFT code (8 atoms): 8 s on 16 vCPUs (Intel Xeon).", "melt and quench of the insulator on the channel with PET-MAD, 10 runs (294 atoms): 1,070 to 1,887 s each on 16 vCPUs (AMD EPYC, Intel Xeon).", "r²SCAN relaxation of the stack in our DFT code, 10 runs (390 atoms): 226 to 689 s each on 16 vCPUs (AMD EPYC, Intel Xeon).", "melt, quench and vibrations of the glass with PET-MAD, on its energy's gradient, 6 runs (116 atoms): 3,372 to 3,442 s each on 4 vCPUs (Intel Xeon).", "r²SCAN relaxation of the glass in our DFT code, 6 runs (116 atoms): 75 to 754 s each on 16 vCPUs (AMD EPYC, Intel Xeon).", "levels of the glass in our DFT code, once with HSE06 and twice with dielectric-dependent PBE0, 6 runs (116 atoms): 292 to 798 s each on 16 vCPUs (AMD EPYC, Intel Xeon)."]}